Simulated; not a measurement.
{"formula": "Ca3AlN3", "space_group": "Cmce", "property": "orbital make-up of the electronic states", "method": {"name": "r²SCAN, with Löwdin's projections of the states", "program": "our DFT code", "known_error": "In our tests on 61 crystals, our DFT code and VASP agreed within 0.05 eV on a centre and 1 point on a share nine times in ten, but another choice of orbitals often changes a share by 10 to 60% of itself, and typically moves a centre by 0.1 eV, or by 0.3 for an early metal's d and 0.7 for a metal's p."}, "notes": ["Our DFT code projects the states on free atoms' orbitals, made orthogonal by Löwdin's method, and our own script averages over energy, so counts and shares are approximate.", "A shell's centre is the mean energy of the middle 80% of its filled states, over all its element's atoms, and its marks are the means around their 10% and 90% points. Its count includes its share of the bonds, so a formally empty shell has one too.", "What a shell has below the lowest energy that is counted, as in the 2s bands of N, O and F, is left out, so its count can be short.", "Energies are from the valence-band top, and states are counted down to −12 eV. A shell may have gaps between its marks, so its centre is a mean and needn't be a level. Weight in a distant band can pull a mark far out, and the centre too.", "The shares of the highest filled and the lowest empty state are means over any states that are degenerate with them. Those within 0.3 eV can differ, since a flatter band nearby can outweigh that state.", "The rest of the states lies in shells that aren't named, such as most elements' outer s, or in no orbital, as between the atoms. Most metals' empty p shells aren't projected on, so their neighbours' counts and shares take in part of that weight.", "The empty d shell of Ca is projected on for the shares, and not for the counts.", "The d shell of Ca is wide enough to take in part of the neighbours' states, so its weight in the filled states can be too high.", "The remaining notes are on the crystal's structure and ground state.", "The gap in r²SCAN is typically 20 to 30% too narrow, by our tests."], "caution": "The crystal's structure or ground state is in some doubt; see the notes after the results.", "values": {"filled_shells": {"Al 3p": {"electrons_per_atom": 0.9, "centre_eV": -2.63, "lower_mark_eV": -3.4, "upper_mark_eV": -1.6}, "N 2p": {"electrons_per_atom": 4.8, "centre_eV": -1.57, "lower_mark_eV": -3.6, "upper_mark_eV": -0.5}}, "shares_within_0.3_eV_of_the_valence_band_top_percent": {"N 2p": 88, "Ca 3d": 8, "the rest": 4}, "shares_within_0.3_eV_of_the_conduction_band_bottom_percent": {"Ca 3d": 91, "N 2p": 3, "Al 3p": 1, "the rest": 5}, "shares_of_the_highest_filled_state_percent": {"N 2p": 93, "Ca 3d": 3, "the rest": 4}, "shares_of_the_lowest_empty_state_percent": {"Ca 3d": 93, "N 2p": 2, "the rest": 5}}, "structure": {"cell": {"a": 14.91, "b": 5.514, "c": 9.682}, "sites": [["Ca", "8f", 0, 0.1288, 0.1615], ["Ca", "16g", 0.1814, 0.1458, 0.8645], ["Al", "8d", 0.4133, 0, 0], ["N", "8f", 0, 0.2034, 0.4074], ["N", "16g", 0.1567, 0.205, 0.6166]], "relaxed_in": "r²SCAN", "starting_structure": "a calculated one from the Alexandria database"}, "ground_state": {"method": "r²SCAN", "program": "our DFT code", "energy_above_hull_meV_per_atom": 54, "magnetic_order": "none"}, "notes_on_the_results": {"notes": ["The remaining notes are on the crystal's structure and ground state.", "The crystal lies 54 meV per atom above another structure of this formula, one from the Materials Project in space group P2_1/c."]}, "run_times": {"this_property": ["Our DFT code, r²SCAN single point with density of states, 2 runs (28 atoms, 75 k-points, 726-point k-mesh for the density of states): 55 to 58 s each on 16 vCPUs (AMD EPYC).", "Of these, the runs added for the analysis of the shells (methods run: r²SCAN) used 15 vCPU-minutes.", "Of these, the runs added for the analysis of the band edges (methods run: r²SCAN) used 15 vCPU-minutes.", "A calculation may also rest on runs that weren't added for it."]}}